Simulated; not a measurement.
{"material": "amorphous P₀.₉Y₀.₁O₂.₄ on GaN", "family": "amorphous insulators on GaN and silicon carbide", "design": {"channel": "GaN", "host": "P", "guest": "Y", "share": 0.1, "nitrogen": 0}, "what": "one cell of amorphous P₀.₉Y₀.₁O₂.₄", "formula": "Y3O77P29", "method": "Quenched from the melt with the learned potential PET-MAD, which also gave the vibrations, and relaxed with its cell in r²SCAN (our DFT code). The gap with vibrations is from one snapshot, so its difference from the gap at rest is noisy. A gap is at Γ. It passes over one filled level for every 20 anions, and up to as many empty ones that are spread over fewer than ten atoms. The optical permittivity is from r²SCAN in VASP.", "check_against_measurements": {"summary": "Barriers for holes were compared with 18 photoemission values from three groups, mostly of simple oxides on GaN. A change of insulator within one group's values was 0.63 eV off, against 1.03 eV for predicting no change, but among the metal oxides alone it was hardly better than predicting no change. Barriers for electrons failed the same check (1.6 eV off, no better than no change), and oxynitrides, the interface's own dipole and the other properties are unchecked.", "properties": {"barrier for holes": {"bar": "missed, with an error in a change of 0.63 eV, where 0.5 was allowed and predicting no change gives 1.03", "least_change_taken_as_resolved": "0.65 eV"}}, "failed": {"barrier for electrons": "an error in a change of 1.63 eV, against a bar of 0.50 and 1.60 for predicting no change"}}, "known_limit": "Against 12 measured cases on GaN and SiC, ten of this method's conduction edges were within about 0.8 eV, as often high as low. MgO's was about 3 eV too low, and that of an oxide of Al and Ti 1.5 eV too high. So a change in the barrier for electrons between insulators was no better than predicting none.", "caveats": ["By our own rule, a cell is partly crystallised if its cations' strongest Bragg peak is over half a perfect crystal's. Glassy ones have 0.15 to 0.4 of it, and some lie between.", "The hybrid's gaps of these glasses can miss those of real films by about 2 eV either way. Silica's is 9.9 eV against a measured 8.9 (Afanas'ev and Stesmans, 2000), and MgO's barriers on GaN are 2.3 eV for holes and 0.1 for electrons, against a measured 1.2 and 2.8 (Supardan and colleagues, 2019)."], "quench_ps": 13.8, "partly_crystallised": false, "density_g_cm3": 1.887, "optical_permittivity_zz": 1.918, "gap_ev": {"r2scan": 5.352, "hse06": 6.475, "dielectric_dependent_pbe0": 10.102, "dielectric_dependent_pbe0_with_vibrations": 9.484}, "cations": {"P": {"anions_around": 3.966, "median_bond_angstrom": 1.574}, "Y": {"anions_around": 6.667, "median_bond_angstrom": 2.299}}, "largest_force_left_ev_angstrom": 0.084, "structure_from_learned_potential": {"lattice_angstrom": [[13.166, 0.0, 0.0], [0.0, 13.166, 0.0], [0.0, 0.0, 13.166]], "sites_fractional": [["Y", 0.7759, 0.7614, 0.6996], ["P", 0.4917, 0.7686, 0.4859], ["P", 0.9116, 0.9918, 0.6982], ["O", 0.4714, 0.1348, 0.4697], ["P", 0.7933, 0.7718, 0.9856], ["O", 0.6721, 0.1508, 0.2185], ["P", 0.417, 0.8008, 0.6987], ["O", 0.4059, 0.7742, 0.4172], ["O", 0.4336, 0.5518, 0.994], ["O", 0.3567, 0.2813, 0.768], ["O", 0.0124, 0.4641, 0.0581], ["P", 0.5725, 0.9288, 0.6173], ["O", 0.5492, 0.2279, 0.0888], ["O", 0.217, 0.0906, 0.0212], ["O", 0.8008, 0.3874, 0.6904], ["O", 0.9681, 0.0516, 0.7859], ["O", 0.153, 0.0397, 0.5876], ["O", 0.6802, 0.2444, 0.6405], ["P", 0.504, 0.6477, 0.033], ["P", 0.897, 0.5808, 0.6981], ["P", 0.3062, 0.3825, 0.8114], ["P", 0.8745, 0.1381, 0.5439], ["O", 0.8454, 0.0785, 0.6486], ["O", 0.5204, 0.891, 0.5196], ["O", 0.8979, 0.4435, 0.4405], ["O", 0.7339, 0.378, 0.5124], ["O", 0.6192, 0.7064, 0.7432], ["P", 0.4202, 0.4359, 0.0143], ["P", 0.7903, 0.385, 0.9943], ["O", 0.563, 0.0464, 0.6189], ["O", 0.3761, 0.0666, 0.6297], ["O", 0.9751, 0.3668, 0.1948], ["O", 0.8953, 0.5438, 0.1968], ["O", 0.3868, 0.0139, 0.0588], ["O", 0.9269, 0.6301, 0.4428], ["O", 0.783, 0.7327, 0.8794], ["O", 0.8647, 0.2549, 0.5774], ["O", 0.7735, 0.6771, 0.3359], ["P", 0.7622, 0.3093, 0.6078], ["O", 0.3346, 0.0138, 0.8765], ["P", 0.4772, 0.261, 0.7502], ["P", 0.5407, 0.6649, 0.8098], ["O", 0.8174, 0.8781, 0.0054], ["O", 0.0653, 0.2671, 0.0447], ["O", 0.4977, 0.8898, 0.7077], ["O", 0.7369, 0.452, 0.3314], ["P", 0.13, 0.0031, 0.0425], ["P", 0.4671, 0.4783, 0.7006], ["O", 0.5185, 0.3756, 0.738], ["O", 0.0478, 0.9803, 0.4306], ["O", 0.4405, 0.7367, 0.0451], ["O", 0.7713, 0.4831, 0.0429], ["P", 0.7786, 0.4577, 0.4344], ["O", 0.6227, 0.3944, 0.1692], ["O", 0.4692, 0.8968, 0.1915], ["O", 0.3733, 0.402, 0.1073], ["O", 0.8537, 0.907, 0.7407], ["O", 0.5686, 0.6625, 0.9229], ["O", 0.1502, 0.1079, 0.8108], ["O", 0.985, 0.9562, 0.6136], ["O", 0.7754, 0.698, 0.0702], ["O", 0.8137, 0.1091, 0.4576], ["P", 0.875, 0.3851, 0.7865], ["O", 0.7917, 0.3948, 0.8754], ["O", 0.9453, 0.5234, 0.603], ["P", 0.8075, 0.6663, 0.4432], ["P", 0.2982, 0.0089, 0.9819], ["P", 0.5818, 0.1334, 0.1592], ["O", 0.3696, 0.399, 0.9119], ["O", 0.0815, 0.509, 0.4678], ["O", 0.4418, 0.7375, 0.6054], ["O", 0.7987, 0.7439, 0.524], ["O", 0.9933, 0.131, 0.5423], ["O", 0.0522, 0.0141, 0.9515], ["P", 0.9964, 0.3457, 0.0777], ["Y", 0.2534, 0.0019, 0.715], ["P", 0.4728, 0.9937, 0.1418], ["O", 0.9232, 0.4946, 0.7828], ["O", 0.5871, 0.7126, 0.4786], ["O", 0.4388, 0.7285, 0.7947], ["O", 0.884, 0.3224, 0.0265], ["O", 0.9436, 0.6813, 0.7176], ["O", 0.5106, 0.5512, 0.7877], ["O", 0.5329, 0.3896, 0.9958], ["O", 0.6758, 0.8937, 0.6406], ["O", 0.0867, 0.5313, 0.2324], ["O", 0.5254, 0.2057, 0.8319], ["P", 0.0559, 0.0227, 0.5313], ["P", 0.6013, 0.3356, 0.0782], ["P", 0.9964, 0.4928, 0.183], ["O", 0.1139, 0.9249, 0.7913], ["O", 0.2186, 0.9204, 0.0056], ["O", 0.4747, 0.0979, 0.2082], ["O", 0.5806, 0.6081, 0.1065], ["O", 0.7563, 0.5618, 0.4873], ["O", 0.0851, 0.9885, 0.1408], ["O", 0.5746, 0.0347, 0.0849], ["P", 0.0768, 0.0241, 0.8323], ["P", 0.4654, 0.1153, 0.5775], ["O", 0.3134, 0.8416, 0.71], ["O", 0.4838, 0.5094, 0.5972], ["P", 0.9759, 0.5295, 0.486], ["O", 0.1975, 0.3843, 0.8201], ["Y", 0.7341, 0.5778, 0.1888], ["O", 0.351, 0.4665, 0.7342], ["O", 0.7838, 0.5884, 0.6902], ["O", 0.9418, 0.2989, 0.7963], ["O", 0.4815, 0.2212, 0.6396], ["O", 0.699, 0.3079, 0.0113]]}, "structure_after_r2scan": {"lattice_angstrom": [[13.584, 0.897, -1.262], [0.897, 12.716, -0.19], [-1.262, -0.19, 12.388]], "sites_fractional": [["Y", 0.7462, 0.7414, 0.6988], ["P", 0.5221, 0.7581, 0.478], ["P", 0.9105, 0.9383, 0.7119], ["O", 0.376, 0.1428, 0.4487], ["P", 0.7757, 0.8063, 0.9994], ["O", 0.7013, 0.2096, 0.2646], ["P", 0.4072, 0.8044, 0.6537], ["O", 0.4891, 0.7272, 0.3658], ["O", 0.4228, 0.6045, 0.992], ["O", 0.3801, 0.2973, 0.811], ["O", 0.9948, 0.4603, 0.0431], ["P", 0.5505, 0.9374, 0.6097], ["O", 0.5773, 0.2573, 0.0857], ["O", 0.2427, 0.1403, 0.0108], ["O", 0.8004, 0.3658, 0.6553], ["O", 0.9702, 0.9947, 0.8131], ["O", 0.1028, 0.9951, 0.5636], ["O", 0.6447, 0.2704, 0.5827], ["P", 0.4969, 0.6957, 0.0335], ["P", 0.9516, 0.5348, 0.7601], ["P", 0.3042, 0.405, 0.7942], ["P", 0.8164, 0.0741, 0.5285], ["O", 0.8342, 0.0313, 0.6515], ["O", 0.5152, 0.8894, 0.494], ["O", 0.9124, 0.4072, 0.4831], ["O", 0.7355, 0.3647, 0.4605], ["O", 0.622, 0.6615, 0.7515], ["P", 0.4113, 0.487, 0.0118], ["P", 0.7744, 0.3995, 0.9697], ["O", 0.5125, 0.0563, 0.6034], ["O", 0.3328, 0.0812, 0.6291], ["O", 0.0009, 0.3679, 0.1973], ["O", 0.9065, 0.5567, 0.1898], ["O", 0.4294, 0.0715, 0.0588], ["O", 0.9382, 0.5974, 0.4676], ["O", 0.7568, 0.7647, 0.885], ["O", 0.8232, 0.1982, 0.5503], ["O", 0.7815, 0.682, 0.3414], ["P", 0.7404, 0.2942, 0.565], ["O", 0.3356, 0.0268, 0.874], ["P", 0.4745, 0.2538, 0.7547], ["P", 0.5389, 0.655, 0.8072], ["O", 0.8049, 0.9111, 0.0269], ["O", 0.0479, 0.2528, 0.0277], ["O", 0.4837, 0.8881, 0.6849], ["O", 0.7864, 0.4556, 0.3075], ["P", 0.1812, 0.0598, 0.0648], ["P", 0.4648, 0.4712, 0.6987], ["O", 0.5214, 0.3602, 0.7432], ["O", 0.0051, 0.8615, 0.4364], ["O", 0.4377, 0.7996, 0.0262], ["O", 0.754, 0.5091, 0.0081], ["P", 0.8008, 0.4448, 0.4261], ["O", 0.6419, 0.4362, 0.1488], ["O", 0.4969, 0.9599, 0.2334], ["O", 0.3941, 0.4558, 0.1159], ["O", 0.8624, 0.8543, 0.7485], ["O", 0.5588, 0.6832, 0.9287], ["O", 0.1065, 0.1071, 0.7869], ["O", 0.9816, 0.8984, 0.6323], ["O", 0.7579, 0.735, 0.084], ["O", 0.7247, 0.0482, 0.4602], ["P", 0.8599, 0.3386, 0.7765], ["O", 0.7754, 0.3934, 0.8443], ["O", 0.9911, 0.5019, 0.6476], ["P", 0.824, 0.6549, 0.4573], ["P", 0.3274, 0.0454, 0.9893], ["P", 0.6147, 0.1805, 0.1898], ["O", 0.3288, 0.4653, 0.9076], ["O", 0.0912, 0.4546, 0.4958], ["O", 0.4291, 0.7466, 0.5492], ["O", 0.8183, 0.7339, 0.5463], ["O", 0.9195, 0.0413, 0.4929], ["O", 0.0916, 0.0332, 0.9719], ["P", 0.9895, 0.3415, 0.0712], ["Y", 0.2256, 0.0091, 0.7016], ["P", 0.5076, 0.0495, 0.1724], ["O", 0.9423, 0.4126, 0.797], ["O", 0.6181, 0.7168, 0.5512], ["O", 0.4369, 0.7243, 0.7527], ["O", 0.8682, 0.3286, 0.0304], ["O", 0.0275, 0.5799, 0.8386], ["O", 0.5068, 0.5407, 0.8031], ["O", 0.51, 0.4165, 0.9762], ["O", 0.6566, 0.9117, 0.6619], ["O", 0.1017, 0.5342, 0.223], ["O", 0.5422, 0.1728, 0.8192], ["P", 0.0109, 0.9427, 0.5206], ["P", 0.6064, 0.3671, 0.0584], ["P", 0.0063, 0.4987, 0.1769], ["O", 0.1527, 0.9164, 0.8185], ["O", 0.276, 0.9664, 0.049], ["O", 0.5107, 0.167, 0.2282], ["O", 0.5764, 0.6534, 0.1258], ["O", 0.7714, 0.5522, 0.4859], ["O", 0.1597, 0.0762, 0.1728], ["O", 0.6131, 0.0634, 0.1351], ["P", 0.0854, 0.0132, 0.8431], ["P", 0.4002, 0.1261, 0.5653], ["O", 0.3028, 0.8516, 0.6526], ["O", 0.4775, 0.508, 0.5951], ["P", 0.9951, 0.4901, 0.5243], ["O", 0.1999, 0.3935, 0.7577], ["Y", 0.7429, 0.594, 0.1796], ["O", 0.3519, 0.4684, 0.7122], ["O", 0.8449, 0.587, 0.7293], ["O", 0.8896, 0.2272, 0.7989], ["O", 0.4279, 0.2339, 0.6321], ["O", 0.6844, 0.3339, 0.9792]]}, "run_times": ["r²SCAN and HSE06 on the channel's crystal in our DFT code (4 atoms): 11 s on 16 vCPUs (Intel Xeon).", "melt, quench and vibrations of the glass with PET-MAD, 6 runs (109 atoms): 833 to 933 s each on 4 vCPUs (Intel Xeon).", "r²SCAN relaxation of the glass in our DFT code, 6 runs (109 atoms): 561 to 1,799 s each on 16 vCPUs (AMD EPYC, Intel Xeon).", "levels of the glass in our DFT code, once with HSE06 and twice with dielectric-dependent PBE0, 6 runs (109 atoms): 258 to 382 s each on 16 vCPUs (AMD EPYC, Intel Xeon).", "melt and quench of the insulator on the channel with PET-MAD, 10 runs (286 atoms): 1,004 to 1,960 s each on 16 vCPUs (AMD EPYC, Intel Xeon).", "r²SCAN relaxation of the stack in our DFT code, 10 runs (376 atoms): 551 to 1,233 s each on 16 vCPUs (AMD EPYC, Intel Xeon)."]}